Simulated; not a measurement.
{"formula": "Zr3Ru", "space_group": "P4/mmm", "property": "Bader charges", "method": {"name": "r²SCAN, with Bader's analysis of the density", "program": "our DFT code", "known_error": "In our tests on over 100 crystals, our DFT code's and VASP's mean charges of an element differed by 0.01 e in the median, and by about 0.3 e at most, in perchlorates, where our DFT code's match a calculation with all the electrons."}, "notes": ["Sites are numbered by element in the order of the structure's list, and are given only where an element's atoms differ by 0.05 e or more.", "A Bader charge is not an oxidation state: in a salt it's usually smaller, and in an alloy it also counts how the atoms share the space.", "Our own script averages the atoms' charges, and gives any maximum of the density on a bond between two like atoms of a non-metal or metalloid to those atoms.", "Electrons between the atoms, as in an electride, count as an atom's unless the density has a maximum there."], "structure": {"cell": {"a": 3.281, "c": 7.477}, "sites": [["Zr", "1a", 0, 0, 0], ["Zr", "2h", 0.5, 0.5, 0.2846], ["Ru", "1b", 0, 0, 0.5]], "relaxed_in": "r²SCAN", "starting_structure": "a calculated one from the Alexandria database"}, "values": {"mean_charges_e": {"Zr": 0.58, "Ru": -1.75}, "charges_of_unlike_sites_e": {"Zr1": -0.05, "Zr2": 0.9}, "mean_basin_volumes_Å3": {"Zr": 19.0, "Ru": 23.4}}, "ground_state": {"method": "r²SCAN", "program": "our DFT code", "energy_above_hull_meV_per_atom": 43, "magnetic_order": "none"}, "run_times": {"this_property": ["Our DFT code, r²SCAN single point with Bader charges (4 atoms, 2,700 k-points): 20 s on 4 vCPUs (Intel Xeon)."]}}